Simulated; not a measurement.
{"formula": "CdS", "space_group": "P6_3mc", "property": "point defect", "of": {"defect": "interstitial S"}, "method": {"name": "HSE06 supercell at one k-point, with the atoms held where r²SCAN+rVV10 left them after a search in PBEsol, and corrected for its size", "program": "VASP 6.6.1, with our DFT code for the band gap and the permittivities, and pydefect 0.10.1 for the correction", "known_error": "This sort of defect wasn't checked systematically, but donors' levels deeper than 0.1 eV were 0.3 eV from measured ones on average, and anion vacancies' 0.5 eV."}, "notes": ["Charges from +2 to −2 were calculated, in a supercell of 56 atoms whose images lie 11.0 Å apart. There, at one mean-value k-point, away from Γ, VASP relaxed 21 defect structures with PBEsol, and then, with r²SCAN+rVV10, the best at each charge that the defect held. A relaxation stops, often at its first step in the second functional, once it is predicted to gain under 4 meV more in the first or 8 meV in the second, and that gain is counted. One that runs out of steps may have up to 50 meV left. The size correction (after Kumagai and Oba) uses a static permittivity of 8.7 to 9.0 by axis.", "Each charge's spin was chosen at a k-point that splits degenerate levels, and in PBEsol unless another came close there, so a higher one may be the true one. Only its likeliest places were calculated, so a lower one may have been missed. Only the nearest neighbours are listed, so longer bonds may be left out.", "The remaining notes are on the crystal's structure and ground state.", "A crystal with this formula and space group has been made, but this one began from another, predicted structure, and needn't have the same arrangement of atoms.", "The gap in r²SCAN+rVV10 is typically 20 to 30% too narrow, by our tests."], "caution": "Some of these results are doubtful; see the notes after them.", "structure": {"cell": {"a": 4.141, "c": 13.489}, "sites": [["Cd", "2a", 0, 0, 0], ["Cd", "2b", "1/3", "2/3", 0.2502], ["S", "2a", 0, 0, 0.188], ["S", "2b", "1/3", "2/3", 0.4382]], "relaxed_in": "r²SCAN+rVV10", "starting_structure": "a calculated one from the Alexandria database"}, "values": {"host_band_gap_eV": 2.18, "stable_charges": [2, 1, 0], "transition_levels": [{"charges": "+2/+1", "above_valence_band_eV": 0.38, "below_conduction_band_eV": 1.81}, {"charges": "+1/0", "above_valence_band_eV": 0.53, "below_conduction_band_eV": 1.66}]}, "ground_state": {"method": "r²SCAN+rVV10", "program": "our DFT code", "energy_above_hull_meV_per_atom": 0, "magnetic_order": "none"}, "notes_on_the_results": {"notes": ["VASP then ran HSE06 on five of the defect's structures and on the perfect cell, with the atoms held. Those are the states that were stable in r²SCAN or might become so, and the hybrid hasn't tested any other charge. The valence-band top is the perfect cell's highest level, moved by r²SCAN's step from its k-point to the true top, and the gap of 2.2 eV is HSE06's by our DFT code.", "As the Fermi level rises through the gap, the defect's charge goes from +2 to +1, then 0. (+2/+1) lies 0.38 eV above the valence-band top and 1.81 eV below the conduction-band bottom. (+1/0) lies 0.53 eV above the valence-band top and 1.66 eV below the conduction-band bottom. No negative state was found to be stable in the gap (though the crossing (0/−2) lies only 0.32 eV inside the conduction band).", "Counting from the valence-band top, the study from r²SCAN+rVV10's energies, in the same gap, has (+2/+1) at 0.24 eV; (+1/0) at 0.54 eV.", "At a charge of 0, it has 1 S at 2.07 Å and 1 Cd at 2.51 Å, and one S atom has moved 1.1 Å away from it. At a charge of +1, with one unpaired electron and 77% of the atoms' spin on two S, it has 1 S at 2.00 Å, and one S atom has moved 0.9 Å away from it. At a charge of +2, it has 2 S at 2.10 Å, and one Cd atom has moved 1.5 Å away from it.", "The charge +1 is stable by only 0.08 eV, which is within this method's error, so it may not be stable at all."]}, "run_times": {"this_property": ["Our DFT code, r²SCAN single point, 2 runs (8 atoms): 5 s (72 k-points) and 13 s (243 k-points) on 4 vCPUs (AMD EPYC).", "Our DFT code, r²SCAN single point with band energies, 3 runs (8 atoms): from 8 s (72 k-points, bands at 46 k-points) to 10 s (147 k-points, bands at 4 k-points) on 4 vCPUs (AMD EPYC), summing to 27 s.", "Our DFT code, HSE06 single point (8 atoms, 72 k-points): 27 s on 16 vCPUs (AMD EPYC).", "Our DFT code, r²SCAN DFPT Γ-point phonons, permittivity and Born charges with their ground state (8 atoms, 98 k-points, 300-point k-mesh for the density and further k-points of its own for the field's response): 65 s on 16 vCPUs (AMD EPYC).", "pydefect, finite-size charge corrections, 31 runs: 2 to 5 s each on 4 vCPUs, summing to 85 s.", "Its runs, timed or not, include those on the perfect crystal, and the semilocal search for the defect's structures."]}}